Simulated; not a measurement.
{"formula": "LiN3", "space_group": "C2/m", "property": "relaxed structure and ground state", "method": {"name": "PBEsol", "program": "dft", "in_general": "The crystal is relaxed with density functional theory in a plane-wave PAW code, using PBEsol, a GGA functional, with spin. DFT starts from a learned potential's guess (PET-MAD or PET-OMat) where that lies near the starting structure, and from the starting structure too where the guess goes far. A few collinear magnetic orders are tried wherever a moment survives, and the relaxation keeps the starting symmetry unless such an order lowers it. All this is at 0 K, for perfectly ordered crystals, without zero-point energy, spin–orbit coupling, a Hubbard U or long-range dispersion forces."}, "values": {"volume_Å3_per_atom": 10.63, "density_g_per_cm3": 1.91, "formation_energy_eV_per_atom": -0.202, "band_gap_eV": 3.68, "least_direct_gap_eV": 4.12, "magnetic_order": "none"}, "structure": {"cell": {"a": 5.513, "b": 3.299, "c": 4.839, "beta": 104.92}, "sites": [["Li", "2a", 0, 0, 0], ["N", "2d", 0, 0.5, 0.5], ["N", "4i", 0.3842, 0, 0.259]], "relaxed_in": "PBEsol", "starting_structure": "a calculated one from the Materials Project", "before_relaxation": {"space_group": "C2/m", "cell": {"a": 5.503, "b": 3.269, "c": 4.84, "beta": 104.78}, "sites": [["Li", "2a", 0, 0, 0], ["N", "2d", 0, 0.5, 0.5], ["N", "4i", 0.3846, 0, 0.2592]]}}, "notes_on_the_results": {"notes": ["Relaxed LiN₃: space group C2/m, 4 atoms in the primitive cell, 10.63 Å³ per atom, 1.91 g/cm³", "Neighbours: Li has 6 N (2 at 2.17 and 4 at 2.26 Å) [LiN₆ octahedron, angles 86 to 94°]. N1 has 2 N at 1.18 Å (180° apart). N2 has 1 N at 1.18 Å and 3 Li (1 at 2.17 and 2 at 2.26 Å). The shortest Li–Li distance is 3.21 Å.", "Formation energy: −0.202 eV per atom, from bcc Li (space group Im-3m) and N₂ molecules.", "Magnetism: no moments survive from a start with parallel spins.", "Band gap (PBEsol): 3.68 eV, indirect, from the zone-boundary point k = (0, 0, 0.5) to the zone-boundary point k = (1, 0, −0.5). The least direct gap is 4.12 eV, at the zone-boundary point k = (0.5, 0.5, −0.5). Here k is in the reciprocal axes of the conventional cell."]}, "run_times": {"this_calculation": ["PBEsol single point, 2 runs (4 atoms): 3 s (196 k-points, spin-polarised) and 4 s (968 k-points) on 4 vCPUs (AMD EPYC).", "PBEsol relaxation (4 atoms, 196 k-points, 8 steps): 4 s on 4 vCPUs (AMD EPYC).", "PBEsol single point with band energies, 4 runs (4 atoms, 196 k-points): from 3 s (bands at 69 k-points) to 4 s (bands at 37 k-points) on 4 vCPUs (AMD EPYC), summing to 14 s.", "Together these used 1.7 vCPU-minutes."]}}